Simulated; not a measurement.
{"formula": "Ag3BiO3", "space_group": "I4_1", "property": "Bader charges", "method": {"name": "r²SCAN, with Bader's analysis of the density", "program": "our DFT code", "known_error": "In our tests on over 100 crystals, our DFT code's and VASP's mean charges of an element differed by 0.01 e in the median, and by about 0.3 e at most, in perchlorates, where our DFT code's match a calculation with all the electrons."}, "notes": ["Sites are numbered by element in the order of the structure's list, and are given only where an element's atoms differ by 0.05 e or more.", "A Bader charge is not an oxidation state: in a salt it's usually smaller, and in an alloy it also counts how the atoms share the space.", "Our own script averages the atoms' charges, and gives any maximum of the density on a bond between two like atoms of a non-metal or metalloid to those atoms.", "The values leave out spin–orbit coupling.", "The remaining notes are on the crystal's structure and ground state.", "r²SCAN puts Cu's and Ag's filled d levels too high, so such a compound's gap is typically 0.8 to 1.5 eV too narrow, and can close."], "structure": {"cell": {"a": 14.276, "c": 8.783}, "sites": [["Ag", "8b", 0.0001, 0.2295, 0], ["Ag", "8b", 0.0263, 0.5886, 0.1168], ["Ag", "8b", 0.054, 0.4095, 0.7849], ["Ag", "8b", 0.0595, 0.9169, 0.2253], ["Ag", "8b", 0.1449, 0.1965, 0.7666], ["Ag", "8b", 0.1492, 0.7158, 0.2464], ["Bi", "8b", 0.0986, 0.7783, 0.6299], ["Bi", "8b", 0.0994, 0.2716, 0.3777], ["O", "8b", 0.0376, 0.9075, 0.6637], ["O", "8b", 0.0354, 0.3994, 0.3377], ["O", "8b", 0.0443, 0.2822, 0.6525], ["O", "8b", 0.0429, 0.7945, 0.3617], ["O", "8b", 0.1254, 0.245, 0.1317], ["O", "8b", 0.1277, 0.7558, 0.8762]], "relaxed_in": "r²SCAN", "starting_structure": "a measured one from the Crystallography Open Database"}, "values": {"mean_charges_e": {"Ag": 0.51, "Bi": 1.83, "O": -1.12}, "charges_of_unlike_sites_e": {"Ag1": 0.52, "Ag2": 0.52, "Ag3": 0.54, "Ag4": 0.53, "Ag5": 0.5, "Ag6": 0.48}, "mean_basin_volumes_Å3": {"Ag": 18.4, "Bi": 19.2, "O": 12.4}}, "ground_state": {"method": "r²SCAN", "program": "our DFT code", "energy_above_hull_meV_per_atom": 3, "magnetic_order": "none"}, "run_times": {"this_property": ["Our DFT code, r²SCAN single point with Bader charges (56 atoms, 45 k-points): 72 s on 16 vCPUs (AMD EPYC)."]}}